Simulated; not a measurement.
{"formula": "NaMoO2(PO4)", "space_group": "P2_1/c", "property": "spin–orbit splittings at the band edges", "method": {"name": "r²SCAN with spin–orbit coupling", "program": "dft", "known_error": "In our tests on 11 semiconductors with no atom heavier than tellurium, r²SCAN's split-off energies were typically 5% under the measured ones (in Carrier and Wei, arXiv:cond-mat/0403409), while its gaps are usually too narrow, and its spin splittings have had only one test against measurement (Sakano et al., arXiv:1205.3005)."}, "notes": ["The bands, and so the gap, were made self-consistent with spin–orbit coupling, with no atom moved.", "The crystal has an inversion, which with time reversal keeps every level twofold, so no band's spins are split.", "Coordinates of k are in the reciprocal axes of the conventional cell.", "The remaining notes are on the crystal's structure and ground state.", "The gap in r²SCAN is typically 20 to 30% too narrow, by our tests."], "values": {"r²SCAN_gap_without_the_coupling_eV": 2.98, "r²SCAN_gap_with_the_coupling_eV": 2.98, "valence_top_at": "Γ", "conduction_bottom_at": "zone-boundary point k = (0.5, 0, 0)", "valence_spin_splitting_meV": 0, "valence_spin_splitting_coefficient_α_eV_Å": 0, "conduction_spin_splitting_meV": 0, "conduction_spin_splitting_coefficient_α_eV_Å": 0}, "structure": {"cell": {"a": 6.362, "b": 11.994, "c": 13.467, "beta": 116.48}, "sites": [["Na", "4e", 0.0718, 0.2033, 0.1121], ["Na", "4e", 0.388, 0.6736, 0.8497], ["Mo", "4e", 0.1445, 0.1039, 0.8863], ["Mo", "4e", 0.3828, 0.6057, 0.1318], ["P", "4e", 0.1856, 0.1129, 0.4353], ["P", "4e", 0.3639, 0.5423, 0.6226], ["O", "4e", 0.0241, 0.1682, 0.7582], ["O", "4e", 0.0728, 0.5757, 0.1259], ["O", "4e", 0.0981, 0.5345, 0.3578], ["O", "4e", 0.1465, 0.6185, 0.59], ["O", "4e", 0.2066, 0.2357, 0.4702], ["O", "4e", 0.2792, 0.6784, 0.0094], ["O", "4e", 0.2913, 0.0928, 0.3536], ["O", "4e", 0.2944, 0.0692, 0.0628], ["O", "4e", 0.3216, 0.0467, 0.5408], ["O", "4e", 0.472, 0.108, 0.914], ["O", "4e", 0.4632, 0.7051, 0.2334], ["O", "4e", 0.4859, 0.5265, 0.7479]], "relaxed_in": "r²SCAN", "starting_structure": "a calculated one from the Materials Project"}, "ground_state": {"method": "r²SCAN", "program": "dft", "energy_above_hull_meV_per_atom": 0, "magnetic_order": "none"}, "notes_on_the_results": {"notes": ["Without the coupling, neither edge is a threefold level that lies clear of the other bands, so no split-off energy is given."]}, "run_times": {"this_property": ["r²SCAN+SOC single point with band energies (72 atoms, 12 k-points, with a search for the band edges over many further k-points): 2.1 min on 16 vCPUs (Intel Xeon)."]}}